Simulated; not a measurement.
{"formula": "NbSe2", "space_group": "R3m", "property": "dilute substitutional solute", "of": {"solute": "Mn"}, "method": {"name": "r²SCAN+rVV10 supercell, relaxed in a fixed cell and corrected for its strain", "program": "dft", "known_error": "In pure non-magnetic metals, plain r²SCAN missed 22 measured heats of solution by 0.13 eV on average and up to 0.5, 32 changes of volume by 0.6 Å³ and up to 3.8, with transition metals' the worst, and 18 bindings with a vacancy by 0.07 eV and up to 0.2, and all three heats at saturation were 0.3 to 0.7 eV too high; no compound was checked; no magnet was checked in this functional."}, "notes": ["One atom of Mn took the place of one of Nb or Se in a ferromagnetic supercell of 48 atoms that repeats every 10.3 Å, and the atoms were relaxed in the fixed cell. Each of three unlike sites was calculated.", "An element's sites are numbered in the order in which the structure lists them.", "The remaining notes are on the crystal's structure and ground state.", "r²SCAN+rVV10 can give a metal moments that are too large, or that the real one lacks, and can choose the wrong order."], "caution": "Some of these results are doubtful; see the notes after them.", "structure": {"cell": {"a": 3.473, "c": 19.38}, "sites": [["Nb", "3a", 0, 0, 0], ["Se", "3a", 0, 0, 0.2474], ["Se", "3a", 0, 0, 0.4196]], "relaxed_in": "r²SCAN+rVV10", "starting_structure": "a measured one from the Crystallography Open Database"}, "values": {"replaces": "Nb", "heat_of_solution_from_its_element_eV": -1.02, "chemical_potential_of_the_replaced_atom_for_that_heat_from_its_element_eV": -2.66, "heat_of_solution_at_saturation_eV": 0.68, "change_of_volume_Å3_per_solute_atom": -3.6, "solute_moment_μB": -3.0}, "ground_state": {"method": "r²SCAN+rVV10", "program": "dft", "energy_above_hull_meV_per_atom": 0, "magnetic_order": "ferromagnetic", "kind_of_order_is_decided_in_this_method": false}, "notes_on_the_results": {"notes": ["Its heat of solution on Nb is −1.02 eV, counted from antiferromagnetic δ-Mn (space group Im-3m, lower in r²SCAN+rVV10 than its usual form), so dissolving it gives off heat. That is for the growth of the host that favours the solute most, with a chemical potential, counted from the element at 0 K, of −2.66 eV for Nb, in equilibrium with solid NbSe₃ from the Materials Project. The heat would be 1.46 eV on Se1 and 1.52 eV on Se2, in the growth that favours each. So those differences needn't be site preferences. The Mn prefers the site of Nb to that of Se1 by 3.01 eV where the host is grown poorest in Nb, and the site of Nb to that of Se1 by 1.42 eV where it is poorest in Se. At saturation the heat on Nb is 0.68 eV, with chemical potentials, counted from the elements at 0 K, of −1.70 eV for Mn and −2.66 eV for Nb, in equilibrium with solid MnSe₂ (structure by analogy). That heat depends on how stable solid MnSe₂ really is, for which only a predicted structure was used. The higher the heat at saturation, the less dissolves.", "With the Mn on Nb, relaxing moves the nearest atoms: 6 Se by 0.08 Å inwards on average. The Mn ends 0.06 Å off the site, and as nearest neighbours has 6 Se at 2.51 to 2.55 Å. By the cell's stress and the host's bulk modulus, each atom of Mn would shrink the crystal by 3.6 Å³, or 16% of a mean atom's volume. The Mn has a moment of 3.01 μB, against the host's. It changes the crystal's net moment by −5.48 μB.", "On Se1 the Mn would change the volume by −10.3 Å³, ends 1.18 Å off the site, has a moment of 4.56 μB against the host's, and has 3 Se at 2.77 Å. On Se2 it would change the volume by −10.0 Å³, ends 1.06 Å off the site, has a moment of 4.61 μB against the host's, and has 3 Se at 2.82 Å.", "No site between the atoms was calculated. Each cell was relaxed again after the Mn had been pushed 0.3 Å off its place, so that no symmetry could hold it. That lowered the cell's energy by 0.02 eV for the lone Mn on Nb, and the results above are for that form. A lower form may still have been missed. Zero-point motion and the entropy of vibrations are left out.", "The remaining notes are on the crystal's structure and ground state.", "The magnetic order is undecided, since the lowest states are too close to rank with confidence.", "The gap depends on the order: in r²SCAN+rVV10 and on the same k-points, another state, with opposed spins and no net moment, has a gap of 0.26 eV."]}, "run_times": {"this_property": ["Choice of a supercell: 4 s on 16 vCPUs (AMD EPYC).", "r²SCAN+rVV10 single point (3 atoms, 2,800 k-points, spin-polarised): 36 s on 16 vCPUs (AMD EPYC).", "r²SCAN+rVV10 single point, 14 runs (spin-polarised): from 46 s (48 atoms, 3×3×3 k-mesh) to 13 min (48 atoms, 175 k-points) on 16 vCPUs (AMD EPYC), summing to 36 min.", "r²SCAN+rVV10 relaxation in a fixed cell, 10 runs (48 atoms, 3×3×3 k-mesh, spin-polarised): from 96 s (5 steps) to 5.7 min (7 steps) on 16 vCPUs (AMD EPYC), summing to 31 min.", "Together these used 18 vCPU-hours.", "Its runs, timed or not, include those on the perfect crystal, but not any shared ones behind its elements' energies and its competing phases."]}}